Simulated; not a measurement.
{"stack_from_the_bottom_up": "RhAl(110) | 4 atomic planes of TiN(001) | RhAl(110)", "subject": "The electrical resistance and the adhesion of a thin crystalline layer between two conductors, as at the floor of a via in a chip's wiring.", "series": ["Conductors on both sides of 4 atomic planes of TiN(001) (what changes is the conductor, and with it the match of the lattices)", "Liners between two crystals of RhAl(110) (what changes is the liner, which is one sheet, a film of about 1 nm, or a few such films)"], "method": {"structure": "Plane-wave PAW r²SCAN in our DFT code, at 0 K, with a smooth cutoff centred on 510 eV and no spin–orbit coupling. The slab has 220 atoms and 88 Å², with vacuum beyond it and a dipole correction. Its crystals share one plane lattice, at which each bulk was relaxed along the normal. Each lead's outer planes keep that bulk's spacing, and the upper ones move as one block. The rest was relaxed with 10 k-points in the plane and 0.2 eV of Gaussian smearing, without spin.", "search": "The learned potentials PET-MAD-XS and PET-MAD proposed forms, in 360 relaxations and short anneals. Those varied each crystal's translation and twin, and the number of each lead's atoms at its face (by whole formula units), which come from or go to its bulk. 2 of 2 independent searches ended within 0.01 J/m² of PET-MAD's lowest. r²SCAN relaxed 6 forms, and the lowest that kept both leads' crystals whole is given. The faces, their terminations and orientation, and the repeat were chosen, and not searched. The interfaces were kept sharp, so mixing and reaction weren't tried.", "resistance": "Landauer transmission at zero bias between two semi-infinite perfect crystals, from plane-wave PAW DFT in our DFT code, in r²SCAN, PBEsol and LAK (the meta-GGA of Lebeda, Aschebrock and Kümmel), all on one structure. The junction's potential comes from a slab of 360 atoms, with about 15 Å or more of each crystal, k-points that span 38 Å or more, a Gaussian smearing of 0.1 eV and no search for lower electronic states. Each crystal's potential comes from a bulk run of its own. The plane waves fade out smoothly around 510 eV in r²SCAN, 480 eV in PBEsol and 570 eV in LAK. The conductance per area, G, is averaged over the electrons' energies at 300 K, with the atoms at rest, and is summed over 68 inequivalent k-points in r²SCAN, on a fixed mesh of 22×6. With G₁ and G₂ the perfect crystals' ballistic conductances, the specific resistance is 1/G − (1/G₁ + 1/G₂)/2, a formula that takes the arriving electrons' directions to be randomised. 1 fΩ m² is 10⁻¹⁵ Ω m².", "adhesion": "The work of adhesion parts two materials. A bare lead is left with a perfect, pure face, for which any atoms come from or go to its bulk, and a film stays on its other side. The stack has the same layers from both ends, so only its upper side was parted. Each half keeps the stack's plane lattice, and was shaken and relaxed by r²SCAN, with no search for reconstructions. The energies are single points with 20 k-points and 0.15 eV of smearing, extrapolated to none, each with a search for lower electronic states, which tries other magnetic orders in r²SCAN only. PBEsol and RPBE use r²SCAN's structures, scaled evenly to their own mean volume of the two leads."}, "checks_and_errors": {"resistance": "This method missed its lab check. On sharp joins of 27 pairs of elemental metals, the main method differed from the resistances measured in cold, mostly sputtered multilayers by a factor of 1.8 on average, with 16 too high, and several off by over threefold. A magnet counted by a quarter of the sum of its two spins' resistances. Without the 4 pairs that mix most in those samples the mean factor was 1.6. Where two pairs' measurements differ by over 75%, it ordered them rightly 83% of the time. Through a layer of h-BN it was many orders of magnitude under the one measurement, whose transferred sheet may not have been in clean contact. We found no usable measurement for a conducting liner, a residue or a compound's join. As a second code, SIESTA with TBtrans repeated 88 of our smaller junctions in PBEsol, on the same structures and by the same formula. Of those, 53 had a liner or residue, and 81 were drawn at random. It gave no result on 2 more. It hadn't finished 2 more. Our DFT code's whole resistance differed from SIESTA's by a median 1.9%, and by at most 17%.", "adhesion": "Works of adhesion missed our lab check, on 12 similar pairs, nearly all with Cu. Clean cells at 0 K differed from the measurements, most of which were made hot, by 99% of their size on average (10 too high).", "our_tests_of_these_stacks": "In 12 stacks, longer leads with refined k-points moved the resistance by under 4%, but by 9% through graphene. In eight, denser k-points moved the work by under 1%. Relaxing 4 Å more of each lead moved the work by up to 3%, and the resistance by up to 4% in six joins and by 5, 9 and 21% through three crystalline films. In 11 such stacks drawn at random, a search of twice the effort from another seed found a form over 0.01 J/m² lower once, by 0.08 J/m². The match matters more: Mo(001) | TiN(001) | Mo(001) had about three times the resistance and twice the adhesion with Mo[100] along TiN[110], atom for atom, as with their cube axes aligned, at 8:9 cells. ", "limits": "The film has no vacancies or grain boundaries, and its atoms are at rest, so it lacks a real film's own resistivity, and its resistance needn't rise with its thickness. A real liner is often amorphous, off its formula or oxidised. A small repeat has no widely spaced misfit dislocations, and fixes the crystals' orientation and strain."}, "layers_in_r²SCAN": {"lower RhAl": {"crystal": "CsCl type", "surface_cells": 7, "principal_strains_in_the_plane_percent": [0.5, 0.2], "strain_along_the_normal_percent": -0.2}, "TiN": {"crystal": "rock salt", "surface_cells": 10, "principal_strains_in_the_plane_percent": [-0.3, -1.0], "height_from_its_lowest_atom_to_its_highest_A": 7.0, "mean_and_largest_distance_of_an_atom_from_its_crystal's_site_A": [0.07, 0.32], "least_angle_between_its_closest_rows_of_metal_atoms_and_those_of_the_crystal_below_deg": 9}, "upper RhAl": {"crystal": "CsCl type", "surface_cells": 7, "principal_strains_in_the_plane_percent": [0.5, 0.2], "strain_along_the_normal_percent": -0.2, "least_angle_between_its_closest_rows_of_metal_atoms_and_those_of_the_crystal_below_deg": 9}, "atoms_added_to_the_lower_and_the_upper_lead's_perfect_face": [0, 0]}, "resistance": {"by_method": {"r²SCAN": {"specific_resistance_fOhm_m2": 6.69, "conductance_per_fOhm_m2": 0.1091, "perfect_crystal's_ballistic_conductance_per_fOhm_m2": 0.405, "percent_of_channels_reflected": 73.0, "change_in_the_resistance_on_every_other_k_point_percent": 2.7}, "PBEsol": {"specific_resistance_fOhm_m2": 6.01, "conductance_per_fOhm_m2": 0.1189, "perfect_crystal's_ballistic_conductance_per_fOhm_m2": 0.417, "percent_of_channels_reflected": 71.5, "change_in_the_resistance_on_every_other_k_point_percent": -0.6}, "LAK": {"specific_resistance_fOhm_m2": 7.29, "conductance_per_fOhm_m2": 0.1014, "perfect_crystal's_ballistic_conductance_per_fOhm_m2": 0.389, "percent_of_channels_reflected": 74.0, "change_in_the_resistance_on_every_other_k_point_percent": 4.9}}, "range_across_methods_as_percent_of_their_mean": 19.3, "what_it_adds_to_a_via_of_10_by_10_nm_in_r²SCAN_ohm": 66.9}, "adhesion": {"TiN | upper RhAl": {"work_of_adhesion_J_m2": {"r²SCAN": 1.4, "PBEsol": 1.49, "RPBE": 0.86}, "work_functions_of_the_parted_faces_in_r²SCAN_eV": {"lower half": 2.75, "upper half": 4.9}}}, "with_copper_for_comparison": {"Cu(111) | 4 atomic planes of TiN(001) | Cu(111)": {"specific_resistance_fOhm_m2": {"r²SCAN": 2.28, "PBEsol": 2.24, "LAK": 2.31}, "work_of_adhesion_J_m2": {"r²SCAN": 1.35, "PBEsol": 1.46, "RPBE": 0.74}}}, "bonds_and_charges_in_r²SCAN": {"lower RhAl | TiN": {"spacing_of_the_two_first_layers_A": 2.51, "their_ranges_of_heights_A": [0.53, 0.48], "pairs_of_the_two_materials": {"Al-N": {"shortest_A": 2.11, "within_2.3_A": {"per_nm2": 2.3, "mean_A": 2.18}}, "Al-Ti": {"shortest_A": 2.86, "within_3.19_A": {"per_nm2": 15.8, "mean_A": 3.0}}, "Rh-N": {"shortest_A": 2.24, "within_2.56_A": {"per_nm2": 3.4, "mean_A": 2.36}}, "Rh-Ti": {"shortest_A": 2.45, "within_3.44_A": {"per_nm2": 18.1, "mean_A": 2.99}}}, "atoms_at_the_interface": {"lower RhAl": {"Rh": {"atoms": 7, "mean_bader_charge_e": -2.03}, "Al": {"atoms": 7, "mean_bader_charge_e": 1.82}}, "TiN": {"Ti": {"atoms": 10, "mean_bader_charge_e": 1.82}, "N": {"atoms": 10, "mean_bader_charge_e": -1.76}}}}, "TiN | upper RhAl": {"spacing_of_the_two_first_layers_A": 2.52, "their_ranges_of_heights_A": [0.48, 0.53], "pairs_of_the_two_materials": {"N-Al": {"shortest_A": 2.11, "within_2.3_A": {"per_nm2": 2.3, "mean_A": 2.18}}, "N-Rh": {"shortest_A": 2.24, "within_2.56_A": {"per_nm2": 3.4, "mean_A": 2.36}}, "Ti-Al": {"shortest_A": 2.86, "within_3.19_A": {"per_nm2": 15.8, "mean_A": 3.0}}, "Ti-Rh": {"shortest_A": 2.45, "within_3.44_A": {"per_nm2": 18.1, "mean_A": 2.99}}}, "atoms_at_the_interface": {"TiN": {"Ti": {"atoms": 10, "mean_bader_charge_e": 1.82}, "N": {"atoms": 10, "mean_bader_charge_e": -1.76}}, "upper RhAl": {"Rh": {"atoms": 7, "mean_bader_charge_e": -2.03}, "Al": {"atoms": 7, "mean_bader_charge_e": 1.82}}}}, "the leads' deeper relaxed planes": {"lower RhAl": {"Rh": {"atoms": 14, "mean_bader_charge_e": -2.07}, "Al": {"atoms": 14, "mean_bader_charge_e": 2.13}}, "upper RhAl": {"Rh": {"atoms": 14, "mean_bader_charge_e": -2.07}, "Al": {"atoms": 14, "mean_bader_charge_e": 2.13}}}, "net_bader_charge_e_per_nm2": {"lower RhAl": -0.9, "TiN": 1.7, "upper RhAl": -0.9}}, "structure": {"about": "The relaxed slab. Its first 28 atoms and its next 28 are perfect crystal, which the lower and the upper lead continue.", "cell_A": [[4.2189, 0.0, 0.0], [0.0, 20.9536, 0.0], [0.0, 0.0, 42.0]], "atoms_A": [["Al", 3.174, 19.877, 8.601], ["Al", 3.174, 16.883, 8.601], ["Al", 3.174, 13.89, 8.601], ["Al", 3.174, 10.897, 8.601], ["Al", 3.174, 7.903, 8.601], ["Al", 3.174, 4.91, 8.601], ["Al", 3.174, 1.916, 8.601], ["Rh", 1.065, 0.42, 8.601], ["Rh", 1.065, 18.38, 8.601], ["Rh", 1.065, 15.387, 8.601], ["Rh", 1.065, 12.393, 8.601], ["Rh", 1.065, 9.4, 8.601], ["Rh", 1.065, 6.406, 8.601], ["Rh", 1.065, 3.413, 8.601], ["Al", 1.065, 19.877, 6.5], ["Al", 1.065, 16.883, 6.5], ["Al", 1.065, 13.89, 6.5], ["Al", 1.065, 10.897, 6.5], ["Al", 1.065, 7.903, 6.5], ["Al", 1.065, 4.91, 6.5], ["Al", 1.065, 1.916, 6.5], ["Rh", 3.174, 0.42, 6.5], ["Rh", 3.174, 18.38, 6.5], ["Rh", 3.174, 15.387, 6.5], ["Rh", 3.174, 12.393, 6.5], ["Rh", 3.174, 9.4, 6.5], ["Rh", 3.174, 6.406, 6.5], ["Rh", 3.174, 3.413, 6.5], ["Rh", 3.176, 10.691, 32.704], ["Rh", 3.176, 13.684, 32.704], ["Rh", 3.176, 16.678, 32.704], ["Rh", 3.176, 19.671, 32.704], ["Rh", 3.176, 1.711, 32.704], ["Rh", 3.176, 4.704, 32.704], ["Rh", 3.176, 7.698, 32.704], ["Al", 1.066, 12.188, 32.704], ["Al", 1.066, 15.181, 32.704], ["Al", 1.066, 18.174, 32.704], ["Al", 1.066, 0.214, 32.704], ["Al", 1.066, 3.208, 32.704], ["Al", 1.066, 6.201, 32.704], ["Al", 1.066, 9.194, 32.704], ["Rh", 1.066, 10.691, 34.805], ["Rh", 1.066, 13.684, 34.805], ["Rh", 1.066, 16.678, 34.805], ["Rh", 1.066, 19.671, 34.805], ["Rh", 1.066, 1.711, 34.805], ["Rh", 1.066, 4.704, 34.805], ["Rh", 1.066, 7.698, 34.805], ["Al", 3.176, 12.188, 34.805], ["Al", 3.176, 15.181, 34.805], ["Al", 3.176, 18.174, 34.805], ["Al", 3.176, 0.214, 34.805], ["Al", 3.176, 3.208, 34.805], ["Al", 3.176, 6.201, 34.805], ["Al", 3.176, 9.194, 34.805], ["Ti", 3.175, 17.566, 17.331], ["Ti", 1.066, 15.435, 17.48], ["Ti", 3.175, 13.294, 17.35], ["Ti", 1.065, 11.231, 17.564], ["Ti", 3.174, 9.18, 17.152], ["Ti", 1.065, 7.077, 17.504], ["Ti", 3.175, 4.96, 17.445], ["Ti", 1.066, 2.832, 17.477], ["Ti", 3.176, 0.708, 17.153], ["Ti", 1.066, 19.615, 17.574], ["N", 3.175, 15.429, 17.45], ["N", 1.065, 13.346, 17.381], ["N", 3.175, 11.2, 17.627], ["N", 1.065, 9.152, 17.526], ["N", 3.175, 7.069, 17.489], ["N", 1.066, 4.954, 17.343], ["N", 3.176, 2.845, 17.442], ["N", 1.066, 0.748, 17.501], ["N", 3.176, 19.645, 17.632], ["N", 1.066, 17.514, 17.421], ["Ti", 3.175, 15.432, 19.598], ["Ti", 1.066, 13.346, 19.522], ["Ti", 3.175, 11.205, 19.646], ["Ti", 1.065, 9.134, 19.614], ["Ti", 3.175, 7.096, 19.621], ["Ti", 1.066, 4.951, 19.488], ["Ti", 3.176, 2.808, 19.601], ["Ti", 1.066, 0.776, 19.578], ["Ti", 3.175, 19.648, 19.649], ["Ti", 1.066, 17.506, 19.563], ["N", 3.176, 13.329, 19.52], ["N", 1.066, 11.24, 19.611], ["N", 3.175, 9.142, 19.628], ["N", 1.065, 7.045, 19.567], ["N", 3.175, 4.954, 19.508], ["N", 1.066, 2.859, 19.525], ["N", 3.176, 0.761, 19.594], ["N", 1.066, 19.619, 19.621], ["N", 3.175, 17.528, 19.539], ["N", 1.066, 15.427, 19.522], ["Ti", 3.175, 13.318, 21.727], ["Ti", 1.065, 11.287, 21.704], ["Ti", 3.175, 9.145, 21.817], ["Ti", 1.066, 7.0, 21.683], ["Ti", 3.176, 4.961, 21.69], ["Ti", 1.066, 2.89, 21.659], ["Ti", 3.175, 0.749, 21.783], ["Ti", 1.066, 19.615, 21.706], ["Ti", 3.175, 17.543, 21.739], ["Ti", 1.066, 15.401, 21.655], ["N", 3.175, 11.236, 21.781], ["N", 1.066, 9.141, 21.796], ["N", 3.176, 7.05, 21.736], ["N", 1.066, 4.953, 21.676], ["N", 3.175, 2.856, 21.694], ["N", 1.066, 0.766, 21.785], ["N", 3.175, 19.622, 21.782], ["N", 1.066, 17.521, 21.764], ["N", 3.175, 15.43, 21.683], ["N", 1.065, 13.335, 21.711], ["Ti", 3.175, 11.263, 23.828], ["Ti", 1.066, 9.135, 23.86], ["Ti", 3.176, 7.019, 23.8], ["Ti", 1.067, 4.917, 24.153], ["Ti", 3.176, 2.864, 23.741], ["Ti", 1.066, 0.801, 23.952], ["Ti", 3.175, 19.612, 23.824], ["Ti", 1.066, 17.483, 23.979], ["Ti", 3.175, 15.434, 23.73], ["Ti", 1.064, 13.388, 24.151], ["N", 3.175, 9.141, 23.962], ["N", 1.066, 7.026, 23.81], ["N", 3.175, 4.943, 23.778], ["N", 1.066, 2.897, 23.679], ["N", 3.176, 0.749, 23.926], ["N", 1.066, 19.62, 23.855], ["N", 3.175, 17.533, 23.88], ["N", 1.066, 15.405, 23.672], ["N", 3.175, 13.347, 23.804], ["N", 1.065, 11.251, 23.864], ["Rh", 1.068, 10.802, 26.172], ["Rh", 1.067, 13.721, 26.591], ["Rh", 1.065, 16.658, 26.505], ["Rh", 1.066, 19.659, 26.094], ["Rh", 1.067, 1.733, 26.49], ["Rh", 1.066, 4.676, 26.596], ["Rh", 1.064, 7.591, 26.239], ["Al", 3.176, 12.344, 26.477], ["Al", 3.176, 15.16, 26.596], ["Al", 3.175, 17.998, 26.229], ["Al", 3.176, 0.4, 26.15], ["Al", 3.176, 3.243, 26.588], ["Al", 3.175, 6.058, 26.493], ["Al", 3.175, 9.165, 26.07], ["Rh", 3.176, 10.664, 28.409], ["Rh", 3.176, 13.679, 28.647], ["Rh", 3.175, 16.701, 28.588], ["Rh", 3.176, 19.675, 28.366], ["Rh", 3.176, 1.686, 28.573], ["Rh", 3.176, 4.708, 28.65], ["Rh", 3.176, 7.723, 28.432], ["Al", 1.066, 12.148, 28.5], ["Al", 1.066, 15.208, 28.611], ["Al", 1.066, 18.212, 28.407], ["Al", 1.066, 0.182, 28.39], ["Al", 1.066, 3.177, 28.604], ["Al", 1.066, 6.237, 28.521], ["Al", 1.066, 9.195, 28.282], ["Rh", 1.066, 10.666, 30.553], ["Rh", 1.066, 13.667, 30.648], ["Rh", 1.066, 16.71, 30.633], ["Rh", 1.066, 19.674, 30.543], ["Rh", 1.067, 1.678, 30.628], ["Rh", 1.066, 4.718, 30.65], ["Rh", 1.066, 7.725, 30.564], ["Al", 3.176, 12.148, 30.622], ["Al", 3.176, 15.199, 30.66], ["Al", 3.176, 18.209, 30.594], ["Al", 3.176, 0.185, 30.591], ["Al", 3.176, 3.186, 30.655], ["Al", 3.176, 6.238, 30.628], ["Al", 3.176, 9.196, 30.57], ["Rh", 3.173, 3.301, 15.13], ["Rh", 3.174, 0.383, 14.713], ["Rh", 3.176, 18.4, 14.801], ["Rh", 3.175, 15.397, 15.211], ["Rh", 3.173, 12.372, 14.813], ["Rh", 3.175, 9.43, 14.71], ["Rh", 3.177, 6.515, 15.073], ["Al", 1.064, 1.76, 14.826], ["Al", 1.065, 19.899, 14.709], ["Al", 1.066, 17.062, 15.086], ["Al", 1.064, 13.705, 15.149], ["Al", 1.065, 10.862, 14.716], ["Al", 1.066, 8.048, 14.814], ["Al", 1.065, 4.935, 15.235], ["Rh", 1.065, 3.44, 12.895], ["Rh", 1.065, 0.425, 12.657], ["Rh", 1.065, 18.356, 12.718], ["Rh", 1.065, 15.383, 12.94], ["Rh", 1.065, 12.418, 12.73], ["Rh", 1.065, 9.396, 12.656], ["Rh", 1.065, 6.381, 12.876], ["Al", 3.174, 1.956, 12.804], ["Al", 3.174, 19.849, 12.694], ["Al", 3.174, 16.847, 12.9], ["Al", 3.174, 13.923, 12.913], ["Al", 3.175, 10.927, 12.7], ["Al", 3.174, 7.867, 12.786], ["Al", 3.175, 4.909, 13.025], ["Rh", 3.174, 3.438, 10.752], ["Rh", 3.174, 0.437, 10.657], ["Rh", 3.175, 18.348, 10.672], ["Rh", 3.174, 15.384, 10.762], ["Rh", 3.174, 12.426, 10.676], ["Rh", 3.174, 9.386, 10.655], ["Rh", 3.174, 6.379, 10.743], ["Al", 1.065, 1.956, 10.682], ["Al", 1.065, 19.858, 10.645], ["Al", 1.065, 16.849, 10.712], ["Al", 1.065, 13.92, 10.714], ["Al", 1.065, 10.918, 10.649], ["Al", 1.065, 7.866, 10.678], ["Al", 1.065, 4.908, 10.735]]}, "run_times": ["r²SCAN relaxation of a bulk crystal, in our DFT code (2 atoms): 10 s on 16 vCPUs (AMD EPYC).", "r²SCAN relaxation of a bulk crystal, in our DFT code (2 atoms): 6 s on 8 vCPUs (AMD EPYC).", "r²SCAN relaxation of the bulk crystals on their common plane lattice, in our DFT code (2 atoms): 67 s on 16 vCPUs (AMD EPYC).", "search for the stack's forms with the learned potentials PET-MAD-XS and PET-MAD, 2 runs (220 atoms): 1,103 to 1,199 s each on 16 vCPUs (AMD EPYC, Intel Xeon).", "r²SCAN relaxation of the stack, in our DFT code, 6 runs (216 to 220 atoms): 700 to 2,571 s each on 32 vCPUs (AMD EPYC, Intel Xeon).", "r²SCAN single point of a strained bulk crystal, in our DFT code (2 atoms): 76 s on 16 vCPUs (Intel Xeon).", "r²SCAN single point, in our DFT code, 2 runs (150 to 220 atoms): 71 to 107 s each on one H100.", "r²SCAN relaxation of one of the parted halves, in our DFT code (150 atoms): 35 s on one H100.", "PBEsol relaxation of a bulk crystal, in our DFT code (2 atoms): 12 s on 16 vCPUs (AMD EPYC).", "PBEsol single point, in our DFT code, 2 runs (150 to 220 atoms): 37 to 57 s each on one H100.", "RPBE relaxation of a bulk crystal, in our DFT code (2 atoms): 14 s on 16 vCPUs (AMD EPYC).", "RPBE single point, in our DFT code, 2 runs (150 to 220 atoms): 41 to 58 s each on one H100.", "r²SCAN relaxation of one of the parted halves, in our DFT code (70 atoms): 282 s on 16 vCPUs (Intel Xeon).", "r²SCAN single point, in our DFT code (70 atoms): 947 s on 16 vCPUs (Intel Xeon).", "PBEsol single point, in our DFT code (70 atoms): 422 s on 16 vCPUs (Intel Xeon 6975P-C).", "RPBE single point, in our DFT code (70 atoms): 297 s on 16 vCPUs (AMD EPYC).", "r²SCAN transmission in our DFT code (360 atoms): 208 s on one H100.", "PBEsol transmission in our DFT code (360 atoms): 185 s on one H100.", "LAK transmission in our DFT code (360 atoms): 263 s on one H100."]}